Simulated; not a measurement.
{"material": "amorphous SiO₂/largely crystalline HfO₂ with an oxide layer of 75% U and 25% Al", "family": "dipole layers between amorphous silica and largely crystalline hafnia", "design": {"dopant": "U", "codopant": "Al", "share": 25}, "added_cations_1e14_per_cm2": {"Al": 1.81, "U": 5.44}, "method": "Learned potentials made this structure. NEP89 quenched the two films, and PET-MAD relaxed them, and then, with every mass set to 25 u, melted the middle of the stack at 5000 K, held it at 3200 K for 4.5 ps, cooled it to 1400 K in 9 ps and then to 100 K, and relaxed it. r²SCAN at 500 eV (PAW, Γ point, dipole correction) then relaxed it for up to 12 steps, towards 0.12 eV/Å. Atoms tagged 0 stayed where the potentials put them, and those tagged 2 moved as one body. The undoped stacks' and crystalline oxides' values were calculated beforehand in the DFT code, with the same PAW files. A threshold shift is the vacuum step of a blank, which is the same stack with a layer of HfO₂, less this stack's.", "check_against_measurements": "This method missed its check: for six elements, differences between mean shifts were 0.32 V off, where 0.25 was allowed and predicting no change gives 0.44. That supports a large change's direction, and not its size. The other quantities are unchecked. Measured with Al alone, in other stacks: +40 mV for each 10¹⁴/cm² (Suarez-Segovia et al., IEEE Electron Device Letters), and +0.12 V for 0.56 nm of its oxide (Zheng et al., IEEE Transactions on Electron Devices, 2022). No measured shift was compared for U.", "limits": "There is no silicon channel, gate metal or fixed charge, and the layer was put at the interface by hand. The potentials have no explicit long-range electrostatics. PET-MAD's energies favour large dipoles more than r²SCAN's do, so it probably exaggerates differences between layers. The slab's free faces can set its gap. The melt's height is fixed by an assumed volume for each oxide, which the added thickness mostly repeats.", "note": "This is one small glass. Its step scatters from glass to glass by 0.6 to 1.2 V, depending on the layer, so only the mean of many is a prediction. A state's shares are as the DFT code divides it among the atoms, and another division would give other shares.", "zero_of_the_shifts": "The blank only adds HfO₂ to HfO₂, which should shift nothing, yet its vacuum step lies 0.26 ± 0.05 V from that of the stack with no layer, for an unknown cause. So the zero of these shifts is unsure by about that much, and those from the blank were mostly more negative than the measured ones. This layer's mean shift is negative from the blank and positive from the stack with no layer, so the calculation doesn't show which way it moves a threshold.", "threshold_shift_of_all_cells_V": {"mean": -0.113, "standard_error": 0.063, "cells": 118, "mean_from_the_stack_with_no_layer": 0.161}, "r2SCAN": {"vacuum_step_hafnia_less_silica_eV": -0.267, "slab_gap_eV": 0.646, "highest_filled_state_shares": {"O": 0.95, "Si": 0.0, "Hf": 0.05, "Al": 0.0, "U": 0.0}, "lowest_empty_state_shares": {"O": 0.1, "Si": 0.0, "Hf": 0.0, "Al": 0.0, "U": 0.9}, "threshold_shift_V": -1.009, "largest_force_left_eV_per_angstrom": 0.072, "dopants": {"Al": {"effective_coordination_number": 4.15, "oxygen_bond_angstrom": 1.794, "share_of_its_oxygens_on_Si": 0.56, "share_of_its_oxygens_on_Hf": 0.33}, "U": {"effective_coordination_number": 4.33, "oxygen_bond_angstrom": 2.009, "share_of_its_oxygens_on_Si": 0.26, "share_of_its_oxygens_on_Hf": 0.44}}, "Si_O_Si_bridges": 40, "oxygens_on_one_Si": 16, "O_O_bonds": 0}, "structure_from_the_learned_potentials": {"cell_angstrom": [10.5, 10.5, 30.0], "elements": "O O O O O O Si O Si Si Si O O O O O Si Si Si O O O O O O Si Si Si O O O Si O O O O Si O O O O Si O O O O Si Si O O Si Si O O Si O O O O O Si Si Si Si O O O Si O O O Si O O Hf O O Hf Hf Hf O O O Hf O O O O Hf O O O Hf O O Hf O O O O Hf O Hf O O Hf O O O O O O Hf Hf Hf O Hf Hf O O O Hf Hf O Hf O O O Hf O Hf O O O O O O O O Hf Hf O O Hf Al O O O O O O O O O O O O O O U O O U Al U O U O O U O U O", "tags": "01000110010010111010110110011101111010000110111101110000110000011010101022221112112112212212212122211122122221112211111112221112121121212122221111111111111111111111111111111", "positions_angstrom": [[2.609, 7.785, 8.227], [0.928, 5.779, 12.43], [5.663, 5.964, 8.444], [4.306, 8.141, 6.279], [8.296, 1.01, 6.115], [7.561, 2.336, 10.949], [9.15, 2.524, 11.118], [8.242, 5.737, 7.439], [5.286, 4.387, 8.378], [8.58, 4.65, 13.244], [10.488, 8.053, 6.393], [6.395, 3.799, 7.368], [6.019, 7.379, 19.623], [2.153, 3.563, 5.659], [5.497, 3.693, 9.793], [1.082, 9.746, 9.574], [1.738, 5.904, 11.032], [8.825, 5.439, 5.952], [1.254, 8.199, 9.059], [3.838, 4.085, 7.716], [4.614, 1.25, 10.03], [3.026, 1.457, 17.426], [0.274, 1.742, 5.949], [9.31, 3.324, 12.553], [5.953, 5.771, 11.316], [6.728, 1.001, 6.446], [0.624, 3.317, 6.193], [3.853, 6.541, 14.812], [7.776, 6.825, 9.728], [9.861, 1.056, 10.828], [6.477, 1.127, 8.073], [5.624, 0.292, 9.227], [3.314, 6.269, 11.334], [6.481, 10.133, 10.475], [7.333, 10.258, 13.048], [6.797, 8.0, 7.463], [0.766, 3.46, 9.32], [1.538, 8.068, 5.875], [9.853, 0.628, 8.143], [2.889, 5.972, 6.204], [6.051, 10.086, 6.022], [3.58, 9.174, 13.467], [1.325, 1.926, 9.442], [4.785, 4.361, 5.299], [5.441, 3.318, 15.742], [1.663, 4.583, 10.08], [8.908, 1.522, 16.503], [0.277, 0.664, 9.504], [9.567, 6.902, 5.655], [9.787, 3.51, 9.992], [6.413, 9.484, 11.994], [7.352, 6.6, 11.268], [9.976, 4.324, 5.623], [4.895, 9.647, 8.343], [7.15, 6.618, 8.256], [6.222, 2.207, 5.462], [9.876, 8.842, 13.251], [1.123, 7.22, 10.324], [7.487, 4.775, 5.19], [0.604, 3.731, 7.747], [3.409, 4.463, 6.182], [5.507, 8.925, 7.025], [6.265, 3.812, 5.748], [4.544, 5.504, 12.018], [8.158, 8.36, 15.247], [0.049, 7.833, 8.044], [9.484, 6.881, 17.304], [2.859, 7.511, 6.643], [8.502, 5.807, 12.076], [9.984, 9.557, 6.044], [7.052, 4.392, 13.702], [9.77, 0.587, 6.536], [8.775, 3.493, 22.796], [1.782, 8.744, 22.803], [7.025, 10.158, 23.282], [3.525, 1.098, 24.81], [0.003, 4.243, 21.052], [3.433, 0.707, 19.238], [1.951, 3.475, 20.676], [5.277, 2.245, 24.384], [6.912, 2.274, 21.032], [5.21, 4.901, 18.763], [3.531, 8.789, 24.762], [1.493, 2.824, 17.616], [5.737, 2.397, 18.881], [1.778, 6.022, 22.994], [7.028, 6.349, 24.806], [1.919, 9.776, 19.008], [7.027, 4.908, 23.28], [1.778, 3.494, 22.799], [5.185, 0.643, 15.948], [5.28, 3.491, 22.797], [3.526, 10.157, 23.285], [4.146, 3.953, 12.011], [8.777, 8.742, 22.8], [0.751, 7.579, 13.558], [0.029, 6.348, 24.808], [5.276, 0.771, 22.996], [7.028, 1.099, 24.806], [2.36, 5.914, 14.575], [9.052, 5.026, 16.745], [3.564, 7.538, 20.275], [8.776, 2.246, 24.381], [3.528, 3.54, 24.756], [3.567, 4.662, 21.187], [1.779, 7.493, 24.386], [1.778, 0.772, 22.995], [0.027, 1.1, 24.808], [3.529, 6.347, 24.806], [3.464, 9.977, 21.142], [6.48, 8.03, 17.23], [10.317, 9.369, 17.538], [0.027, 10.159, 23.284], [3.528, 4.908, 23.28], [10.401, 0.253, 19.27], [3.68, 2.216, 20.535], [5.314, 3.596, 20.622], [6.719, 3.235, 17.36], [4.718, 5.938, 16.009], [6.865, 9.991, 21.179], [1.018, 7.971, 15.524], [5.278, 7.494, 24.382], [1.777, 2.245, 24.384], [0.026, 8.79, 24.759], [5.25, 8.819, 20.7], [2.002, 4.2, 18.874], [8.875, 0.31, 15.446], [8.777, 0.769, 22.994], [1.896, 8.615, 20.719], [5.276, 8.742, 22.797], [7.05, 0.825, 19.662], [7.024, 4.747, 21.118], [5.278, 6.02, 22.991], [1.333, 1.766, 19.539], [7.025, 8.791, 24.756], [2.271, 8.502, 12.787], [7.027, 3.542, 24.758], [2.357, 6.304, 17.444], [0.024, 3.541, 24.755], [0.027, 4.909, 23.281], [8.778, 7.494, 24.385], [8.778, 6.021, 22.994], [0.236, 9.922, 21.049], [8.619, 3.539, 20.623], [5.971, 4.881, 15.044], [7.606, 1.26, 17.531], [5.234, 10.278, 19.217], [0.387, 4.272, 16.574], [3.968, 8.12, 14.67], [10.285, 1.558, 17.39], [3.844, 8.258, 17.718], [2.633, 3.487, 16.03], [3.144, 0.046, 14.158], [0.458, 2.451, 14.578], [7.097, 5.154, 16.388], [4.8, 5.84, 13.625], [8.437, 2.998, 16.04], [2.96, 2.691, 13.824], [8.34, 4.085, 18.518], [1.302, 4.041, 14.552], [7.051, 8.005, 11.946], [9.552, 5.161, 14.484], [4.56, 6.684, 18.318], [8.602, 9.685, 14.083], [4.01, 1.709, 15.116], [9.049, 1.615, 19.941], [8.166, 8.812, 17.141], [0.836, 7.416, 19.454], [4.842, 9.332, 12.45], [1.128, 7.751, 17.52], [5.369, 1.697, 13.099], [5.56, 2.543, 11.44], [8.355, 9.692, 18.958]]}, "structure_after_r2SCAN": {"cell_angstrom": [10.5, 10.5, 30.0], "elements": "O O O O O O Si O Si Si Si O O O O O Si Si Si O O O O O O Si Si Si O O O Si O O O O Si O O O O Si O O O O Si Si O O Si Si O O Si O O O O O Si Si Si Si O O O Si O O O Si O O Hf O O Hf Hf Hf O O O Hf O O O O Hf O O O Hf O O Hf O O O O Hf O Hf O O Hf O O O O O O Hf Hf Hf O Hf Hf O O O Hf Hf O Hf O O O Hf O Hf O O O O O O O O Hf Hf O O Hf Al O O O O O O O O O O O O O O U O O U Al U O U O O U O U O", "tags": "01000110010010111010110110011101111010000110111101110000110000011010101022221112112112212212212122211122122221112211111112221112121121212122221111111111111111111111111111111", "positions_angstrom": [[2.609, 7.785, 8.227], [0.97, 5.683, 12.367], [5.663, 5.964, 8.444], [4.306, 8.141, 6.279], [8.296, 1.01, 6.115], [7.573, 2.314, 10.905], [9.17, 2.456, 11.087], [8.242, 5.737, 7.439], [5.286, 4.387, 8.378], [8.582, 4.546, 13.185], [10.488, 8.053, 6.393], [6.395, 3.799, 7.368], [5.964, 7.136, 19.437], [2.153, 3.563, 5.659], [5.445, 3.661, 9.789], [1.101, 9.72, 9.563], [1.775, 5.851, 10.976], [8.825, 5.439, 5.952], [1.256, 8.176, 9.058], [3.838, 4.085, 7.716], [4.693, 1.177, 10.112], [2.98, 1.192, 17.262], [0.274, 1.742, 5.949], [9.342, 3.224, 12.527], [6.0, 5.726, 11.235], [6.728, 1.001, 6.446], [0.624, 3.317, 6.193], [3.873, 6.471, 14.73], [7.808, 6.831, 9.71], [9.878, 0.998, 10.811], [6.477, 1.127, 8.073], [5.677, 0.246, 9.231], [3.359, 6.218, 11.232], [6.55, 10.005, 10.411], [7.366, 10.233, 12.968], [6.797, 8.0, 7.463], [0.787, 3.418, 9.303], [1.538, 8.068, 5.875], [9.853, 0.628, 8.143], [2.889, 5.972, 6.204], [6.051, 10.086, 6.022], [3.617, 9.1, 13.41], [1.347, 1.887, 9.42], [4.785, 4.361, 5.299], [5.441, 3.215, 15.632], [1.715, 4.528, 10.036], [8.84, 1.376, 16.405], [0.295, 0.63, 9.488], [9.567, 6.902, 5.655], [9.814, 3.459, 9.984], [6.456, 9.41, 11.947], [7.401, 6.552, 11.244], [9.976, 4.324, 5.623], [4.895, 9.647, 8.343], [7.15, 6.618, 8.256], [6.222, 2.207, 5.462], [9.927, 8.789, 13.129], [1.131, 7.175, 10.307], [7.487, 4.775, 5.19], [0.604, 3.731, 7.747], [3.409, 4.463, 6.182], [5.507, 8.925, 7.025], [6.265, 3.812, 5.748], [4.596, 5.519, 11.963], [8.16, 8.171, 15.057], [0.049, 7.833, 8.044], [9.544, 6.718, 17.155], [2.859, 7.511, 6.643], [8.534, 5.705, 12.016], [9.984, 9.557, 6.044], [7.029, 4.257, 13.568], [9.77, 0.587, 6.536], [8.707, 3.21, 22.665], [1.714, 8.461, 22.672], [6.958, 9.875, 23.15], [3.458, 0.815, 24.679], [-0.05, 3.979, 20.925], [3.372, 0.445, 19.124], [1.894, 3.208, 20.561], [5.209, 1.962, 24.253], [6.847, 2.006, 20.901], [5.224, 4.631, 18.582], [3.463, 8.506, 24.63], [1.451, 2.586, 17.491], [5.659, 2.158, 18.745], [1.711, 5.739, 22.862], [6.96, 6.066, 24.675], [1.861, 9.495, 18.863], [6.959, 4.624, 23.149], [1.71, 3.211, 22.668], [5.237, 0.563, 15.781], [5.212, 3.208, 22.666], [3.459, 9.874, 23.154], [4.219, 3.96, 12.082], [8.709, 8.459, 22.669], [0.786, 7.511, 13.451], [-0.039, 6.065, 24.677], [5.208, 0.487, 22.865], [6.96, 0.816, 24.675], [2.426, 5.765, 14.467], [9.063, 4.837, 16.652], [3.505, 7.279, 20.076], [8.708, 1.962, 24.25], [3.461, 3.257, 24.624], [3.507, 4.396, 21.035], [1.712, 7.21, 24.255], [1.71, 0.489, 22.864], [-0.041, 0.817, 24.677], [3.461, 6.064, 24.675], [3.398, 9.698, 20.994], [6.477, 7.996, 17.078], [10.287, 9.188, 17.379], [-0.04, 9.876, 23.153], [3.46, 4.624, 23.149], [10.323, 0.016, 19.156], [3.618, 1.942, 20.412], [5.254, 3.34, 20.498], [6.671, 3.119, 17.318], [4.733, 5.818, 15.909], [6.804, 9.718, 21.024], [1.057, 7.798, 15.403], [5.21, 7.211, 24.251], [1.71, 1.962, 24.253], [-0.041, 8.507, 24.628], [5.204, 8.578, 20.573], [1.942, 3.936, 18.751], [8.828, 0.121, 15.385], [8.71, 0.486, 22.862], [1.824, 8.352, 20.605], [5.208, 8.459, 22.666], [6.983, 0.586, 19.523], [6.951, 4.48, 20.975], [5.21, 5.736, 22.86], [1.299, 1.5, 19.393], [6.957, 8.508, 24.625], [2.324, 8.429, 12.705], [6.96, 3.259, 24.627], [2.326, 6.06, 17.358], [-0.043, 3.258, 24.624], [-0.041, 4.626, 23.15], [8.71, 7.211, 24.254], [8.71, 5.738, 22.863], [0.19, 9.653, 20.905], [8.566, 3.287, 20.526], [6.005, 4.783, 14.956], [7.553, 1.14, 17.432], [5.164, 10.029, 19.087], [0.416, 4.08, 16.423], [3.958, 8.059, 14.636], [10.223, 1.392, 17.277], [3.774, 8.018, 17.561], [2.684, 3.291, 15.955], [3.19, -0.001, 14.068], [0.446, 2.308, 14.52], [7.126, 5.056, 16.283], [4.888, 5.902, 13.537], [8.396, 2.851, 15.913], [2.843, 2.652, 13.687], [8.322, 3.896, 18.402], [1.321, 3.885, 14.43], [7.111, 7.93, 11.979], [9.532, 5.043, 14.427], [4.495, 6.436, 18.202], [8.611, 9.552, 13.969], [3.963, 1.644, 15.125], [9.004, 1.388, 19.827], [8.206, 8.613, 16.972], [0.789, 7.158, 19.305], [4.887, 9.244, 12.4], [1.16, 7.583, 17.412], [5.341, 1.644, 13.044], [5.58, 2.55, 11.452], [8.324, 9.512, 18.808]]}, "run_times": ["melt and quench of 2 cells with the learned potential PET-MAD, 64 runs (173 atoms): 2,999 to 6,741 s each on 4 vCPUs (AMD EPYC, Intel Xeon).", "r²SCAN relaxation, 126 runs (173 atoms): 633 to 6,068 s each on 16 vCPUs (AMD EPYC, Intel Xeon).", "HSE06 single point, 4 runs (173 atoms): 687 to 966 s each on 16 vCPUs (AMD EPYC, Intel Xeon)."]}